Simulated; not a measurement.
{"formula": "PdPtSe4", "space_group": "C2/m", "property": "relaxed structure and formation energy", "method": {"name": "r²SCAN+rVV10", "program": "dft", "known_error": "On layered crystals in our tests, it missed measured formation enthalpies by 0.08 eV per atom and volumes by 1.9% on average. Its competing phases and elements may have used one too. Put on one zero, their energies agreed within 0.13 meV per atom in nine of ten, but about one magnetic run in fifty ended in another state."}, "notes": ["A learned potential took the relaxation's first steps, and DFT finished it. No distortion of lower symmetry was looked for, except any that an order of spins or orbitals brings, so the crystal may be unstable against one.", "The values with spin–orbit coupling rest on a further run, with no atom moved. All the others leave it out.", "The hull is built from a list of measured and predicted phases of these elements, in the same method. Most of those were relaxed by a learned potential and then loosely by DFT, which in a few left the potential's cell as it was.", "In our tests the cohesive energies of 22 transition metals missed by 0.4 eV per atom on average, and a compound carries its elements' errors in proportion.", "The states at the Fermi level are averaged over about 0.1 eV.", "A label such as Se1 counts that element's sites, in the structure's order.", "The formation energy is relative to fcc Pd (ferromagnetic in r²SCAN+rVV10, unlike the real metal; the moments lower that metal by about 10 meV per Pd atom), fcc Pt and trigonal Se.", "Our list of phases has no other structure of this formula, so none was compared."], "values": {"formation_energy_eV_per_atom": -0.38, "energy_above_hull_meV_per_atom": 3, "cohesive_energy_eV_per_atom": 3.94, "band_gap_eV": 0.0, "states_at_fermi_level_per_eV_per_atom": 0.31, "unenhanced_sommerfeld_coefficient_mJ_per_K2_per_mol_of_atoms": 0.74, "density_g_per_cm3": 8.4, "volume_Å3_per_atom": 20.33, "magnetic_order": "none", "formation_energy_with_spin_orbit_eV_per_atom": -0.376, "band_gap_with_spin_orbit_eV": 0.0, "states_at_fermi_level_with_spin_orbit_per_eV_per_atom": 0.32, "dimensions_of_bonding": 2, "is_polar": false, "nearest_neighbours_Å": {"Pt–Se": 2.51, "Pd–Se": 2.52}, "neighbours": {"Pd": "6 Se (2 at 2.52 and 4 at 2.53 Å) [PdSe₆ octahedron, angles 84 to 96°]", "Pt": "6 Se (4 at 2.51 and 2 at 2.52 Å) [PtSe₆ octahedron, angles 83 to 97°]", "Se1": "2 Pt at 2.51 Å and 1 Pd at 2.52 Å", "Se2": "1 Pt at 2.52 Å and 2 Pd at 2.53 Å"}, "shortest_distances_of_other_pairs_Å": {"Pd–Pt": 3.75, "Pd–Pd": 3.75, "Pt–Pt": 3.75}, "lowest_mixture_of_other_formulas": [{"formula": "PdSe2", "space_group": "P-3m1", "share_of_atoms": 0.5, "formation_energy_eV_per_atom": -0.323, "structure_is_by_analogy": true}, {"formula": "PtSe2", "space_group": "P-3m1", "share_of_atoms": 0.5, "formation_energy_eV_per_atom": -0.443, "structure_is_from": "the Materials Project"}], "energy_above_that_mixture_meV_per_atom": 3}, "structure": {"cell": {"a": 11.949, "b": 3.747, "c": 6.486, "beta": 122.83}, "sites": [["Pd", "2a", 0, 0, 0], ["Pt", "2d", 0, 0.5, 0.5], ["Se", "4i", 0.1276, 0, 0.4619], ["Se", "4i", 0.3699, 0, 0.0383]], "relaxed_in": "r²SCAN+rVV10", "before_relaxation": {"source": "a calculated one from the Alexandria database", "space_group": "C2/m", "cell": {"a": 12.054, "b": 3.801, "c": 6.587, "beta": 123}, "sites": [["Pd", "2a", 0, 0, 0], ["Pt", "2d", 0, 0.5, 0.5], ["Se", "4i", 0.1263, 0, 0.4605], ["Se", "4i", 0.3707, 0, 0.04]]}}, "notes_on_the_results": {"notes": ["Through its 6 Se, Pd shares edges with 2 Pd and 4 Pt. Through its 6 Se, Pt shares edges with 4 Pd and 2 Pt.", "The strongest bonds, judged by their lengths, form layers, and the shortest contact between those is Se–Se at 3.23 Å.", "The PdSe₂ in the mixture lies 9 meV per atom below a measured form, which is in space group Pbca (COD 1539273).", "The relaxed crystal is itself among the listed phases, one from Alexandria.", "No lower state came from starting with parallel or opposed spins."]}, "run_times": {"relaxation_and_ground_state": ["The learned potential PET-MAD, first guess at the structure, which DFT may not use (6 atoms): 14 s on 4 vCPUs (AMD EPYC).", "r²SCAN+rVV10 single point, 4 runs (6 atoms): from 12 s (288 k-points, light settings) to 19 s (360 k-points, light settings) on 4 vCPUs (AMD EPYC), summing to 58 s.", "r²SCAN+rVV10 single point, 7 runs (spin-polarised, light settings): from 6 s (6 atoms, 288 k-points) to 24 s (12 atoms, 144 k-points) on 16 vCPUs (AMD EPYC), summing to 92 s.", "r²SCAN+rVV10 relaxation, 3 runs (6 atoms): from 11 s (320 k-points, 6 steps) to 26 s (864 k-points, 6 steps) on 16 vCPUs (AMD EPYC), summing to 53 s.", "r²SCAN+rVV10 single point with band energies (6 atoms, 384 k-points, bands at 502 k-points): 11 s on 16 vCPUs (AMD EPYC).", "r²SCAN+rVV10 single point with density of states (6 atoms, 192 k-points, 1,536-point k-mesh for the density of states): 9 s on 16 vCPUs (AMD EPYC).", "r²SCAN+rVV10+SOC single point with density of states (6 atoms, 192 k-points, 1,536-point k-mesh for the density of states): 31 s on 16 vCPUs (AMD EPYC).", "Together these used 57 vCPU-minutes."]}}